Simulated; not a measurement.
{"formula": "SrFe12O19", "space_group": "P6_3/mmc", "property": "relaxed structure and ground state", "method": {"name": "r²SCANh", "program": "dft", "in_general": "The crystal is relaxed with density functional theory in a plane-wave PAW code, using r²SCANh, a hybrid of r²SCAN with a tenth of exact exchange, with spin. DFT starts from a learned potential's guess (PET-MAD or PET-OMat) where that lies near the starting structure, and from the starting structure too where the guess goes far. A few collinear magnetic orders are tried wherever a moment survives, and the relaxation keeps the starting symmetry unless such an order lowers it. All this is at 0 K, for perfectly ordered crystals, without zero-point energy, spin–orbit coupling, a Hubbard U or long-range dispersion forces. Here r²SCAN relaxes each crystal first and searches its magnetic orders. r²SCANh then relaxes it again on a coarser k-mesh, and its energy is corrected to the usual mesh by the change that r²SCAN shows between the two. That leaves an error of about 2 meV per atom in an insulator, and up to 20 in a metal. Where both functionals give a crystal no moments and a gap of over 0.15 eV, and r²SCAN shows that the coarser mesh displaces its structure, that is corrected in the same way."}, "structure": {"cell": {"a": 5.865, "c": 22.954}, "sites": [["Sr", "2c", "1/3", "2/3", 0.25], ["Fe", "2a", 0, 0, 0], ["Fe", "2b", 0, 0, 0.25], ["Fe", "4f", "1/3", "2/3", 0.527], ["Fe", "4f", "1/3", "2/3", 0.6909], ["Fe", "12k", 0.1689, 0.3378, 0.1092], ["O", "4e", 0, 0, 0.1518], ["O", "4f", "1/3", "2/3", 0.0552], ["O", "6h", 0.8183, 0.6366, 0.25], ["O", "12k", 0.1572, 0.3144, 0.5524], ["O", "12k", 0.4961, 0.9922, 0.1512]], "relaxed_in": "r²SCANh", "starting_structure": "a measured one from the Crystallography Open Database", "before_relaxation": {"space_group": "P6_3/mmc", "cell": {"a": 5.886, "c": 23.054}, "sites": [["Sr", "2c", "1/3", "2/3", 0.25], ["Fe", "2a", 0, 0, 0], ["Fe", "2b", 0, 0, 0.25], ["Fe", "4f", "1/3", "2/3", 0.5258], ["Fe", "4f", "1/3", "2/3", 0.6902], ["Fe", "12k", 0.1674, 0.3348, 0.1091], ["O", "4e", 0, 0, 0.1527], ["O", "4f", "1/3", "2/3", 0.0602], ["O", "6h", 0.8185, 0.637, 0.25], ["O", "12k", 0.1596, 0.3192, 0.5553], ["O", "12k", 0.4871, 0.9742, 0.1533]]}}, "values": {"volume_Å3_per_atom": 10.68, "density_g_per_cm3": 5.16, "formation_energy_eV_per_atom": -1.922, "band_gap_eV": 2.16, "least_direct_gap_eV": 2.55, "magnetic_order": "ferrimagnetic", "net_spin_moment_μB_per_formula_unit": 20.0, "largest_atomic_spin_moment_μB": 3.95}, "measured": ["Measured at 293 K: a = 5.886 Å and c = 23.054 Å (Lepoittevin, Journal of Solid State Chemistry, 2016; COD 1561394). The relaxed volume is 1.1% smaller. In the measured cell, the relaxed fractional coordinates put every atom within 0.12 Å of its measured place."], "notes_on_the_results": {"notes": ["Relaxed SrFe₁₂O₁₉: space group P6_3/mmc, 64 atoms in the primitive cell, 10.68 Å³ per atom, 5.16 g/cm³", "Neighbours: Sr has 12 O (6 at 2.81 and 6 at 2.94 Å) [SrO₁₂ anticuboctahedron]. Fe1, Fe4 and Fe5 have 6 O at 1.92 to 2.11 Å [FeO₆ octahedron, angles 81 to 100°]. Fe2 has 5 O (3 at 1.85 and 2 at 2.25 Å) [FeO₅ trigonal bipyramid]. Fe3 has 4 O (3 at 1.88 and 1 at 1.89 Å) [FeO₄ tetrahedron]. O1 has 4 Fe (3 at 1.98 and 1 at 2.25 Å). O2 and O4 have 4 Fe at 1.88 to 2.11 Å. O3 has 3 Fe (1 at 1.85 and 2 at 2.05 Å) and 2 Sr at 2.94 Å. O5 has 3 Fe (2 at 1.92 and 1 at 1.96 Å) and 1 Sr at 2.81 Å. The shortest Fe–Fe distance is 2.71 Å and Sr–Fe 3.39 Å.", "Formation energy: −1.922 eV per atom, from fcc Sr (space group Fm-3m, ferromagnetic in the lowest state that our search found in r²SCANh, unlike the real metal; the moments lower it by about 15 meV per atom), ferromagnetic bcc Fe (space group Im-3m) and O₂ molecules.", "Magnetism: undecided, since a doubled cell would be over our limit of 80 atoms, and so no order that alternates from cell to cell was tried. The results here are for the lowest order that was found without doubling the cell, which is ferrimagnetic, with a net moment of 20.00 μB per formula unit (μ₀M = 0.682 T). That doubt is from r²SCAN's search. Spins are parallel out to 3.04 Å, and opposed in all of the Fe1–Fe3 pairs at 3.44 Å and in all of the Fe4–Fe5 pairs at 3.48 Å. The moments within atomic spheres, whose radii are about 0.4 of each atom's shortest bond and so grow with it, are Fe1 3.95, Fe2 3.70, Fe3 −3.72, Fe4 −3.88, Fe5 3.88, O1 0.41, O2 0.09, O3 0.03, O4 0.09, O5 0.20 μB. r²SCAN searched the magnetic orders from 85 collinear starts, and its best with opposed spins was then relaxed in r²SCANh, as were parallel spins. In r²SCANh it lies 258 meV per Fe below them. In r²SCAN itself, the best order with opposed spins lies 352 meV per Fe below parallel spins.", "r²SCAN had relaxed the crystal to 10.67 Å³ per atom.", "Band gap (r²SCANh): 2.16 eV, from the top of the valence bands at Γ in the majority spin to the bottom of the conduction bands at Γ in the other. The least direct gap within one spin is 2.55 eV, at Γ. On this structure r²SCAN's gap is 0.90 eV, and its least direct gap within one spin is 1.31 eV."]}, "run_times": {"this_calculation": ["The learned potential PET-OMat, first guess at the structure, which DFT may not use (64 atoms): 16 s on 4 vCPUs (Intel Xeon).", "r²SCAN single point, 91 runs (64 atoms): from 13 s (50 k-points, light settings) to 4.8 min (50 k-points, spin-polarised, light settings) on 16 vCPUs, summing to 92 min.", "r²SCAN single point, 2 runs (64 atoms, 9 k-points, spin-polarised): 40 to 41 s each on 4 vCPUs (AMD EPYC).", "r²SCAN relaxation, 3 runs (64 atoms, 50 k-points, spin-polarised): from 88 s (5 steps) to 1.8 min (8 steps) on 16 vCPUs, summing to 5.0 min.", "r²SCANh single point, 3 runs (64 atoms, 9 k-points, spin-polarised): 33 to 90 s each on 32 vCPUs, summing to 3.0 min.", "PBEsol+U single point, 2 runs (64 atoms, 9 k-points, spin-polarised): 25 to 27 s each on 4 vCPUs (AMD EPYC).", "r²SCANh single point, 2 runs (64 atoms, 9 k-points, spin-polarised): 4.3 to 4.8 min each on 32 vCPUs (AMD EPYC).", "r²SCANh relaxation, 2 runs (64 atoms, 9 k-points, spin-polarised, 5 steps): 2.8 to 6.9 min each on 32 vCPUs.", "r²SCAN single point with band energies, 3 runs (64 atoms, 98 k-points, spin-polarised): from 53 s (bands at 13 k-points) to 96 s (bands at 45 k-points) on 16 vCPUs (AMD EPYC), summing to 3.4 min.", "r²SCANh single point with band energies (64 atoms, 9 k-points, bands at 2 k-points, spin-polarised): 71 s on 32 vCPUs (AMD EPYC).", "Together these used 39 vCPU-hours."]}}